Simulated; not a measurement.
{"material": "amorphous Ta₀.₈Dy₀.₂O₁.₉₇N₀.₂₂ on 4H-SiC", "family": "amorphous insulators on GaN and silicon carbide", "design": {"channel": "4H-SiC", "host": "Ta", "guest": "Dy", "share": 0.2, "nitrogen": 0.1}, "what": "one cell of amorphous Ta₀.₈Dy₀.₂O₁.₉₇N₀.₂₂", "formula": "Dy6Ta25N7O61", "method": "Quenched from the melt with the learned potential PET-MAD, which also gave the vibrations, and relaxed with its cell in r²SCAN (our DFT code). The gap with vibrations is from one snapshot, so its difference from the gap at rest is noisy. A gap is at Γ. It passes over one filled level for every 20 anions, and up to as many empty ones that are spread over fewer than ten atoms. The optical permittivity is from r²SCAN in VASP.", "check_against_measurements": {"summary": "Barriers for holes were compared with 18 photoemission values from three groups, mostly of simple oxides on GaN. A change of insulator within one group's values was 0.63 eV off, against 1.03 eV for predicting no change, but among the metal oxides alone it was hardly better than predicting no change. Barriers for electrons failed the same check (1.6 eV off, no better than no change), and oxynitrides, the interface's own dipole and the other properties are unchecked.", "properties": {"barrier for holes": {"bar": "missed, with an error in a change of 0.63 eV, where 0.5 was allowed and predicting no change gives 1.03", "least_change_taken_as_resolved": "0.65 eV"}}, "failed": {"barrier for electrons": "an error in a change of 1.63 eV, against a bar of 0.50 and 1.60 for predicting no change"}}, "known_limit": "Against 12 measured cases on GaN and SiC, ten of this method's conduction edges were within about 0.8 eV, as often high as low. MgO's was about 3 eV too low, and that of an oxide of Al and Ti 1.5 eV too high. So a change in the barrier for electrons between insulators was no better than predicting none. Where our DFT code holds a lanthanide's 4f shell in the core, it uses pslibrary's PAW files with an added f projector. That projector was set by agreement with VASP, so a repeat in VASP isn't wholly independent.", "caveats": ["The learned potential treated Dy as Y. DFT has Dy with its 4f shell in the core, so the edges leave out any 4f levels.", "By our own rule, a cell is partly crystallised if its cations' strongest Bragg peak is over half a perfect crystal's. Glassy ones have 0.15 to 0.4 of it, and some lie between.", "The hybrid's gaps of these glasses can miss those of real films by about 2 eV either way. Silica's is 9.9 eV against a measured 8.9 (Afanas'ev and Stesmans, 2000), and MgO's barriers on GaN are 2.3 eV for holes and 0.1 for electrons, against a measured 1.2 and 2.8 (Supardan and colleagues, 2019)."], "quench_ps": 13.8, "partly_crystallised": false, "density_g_cm3": 7.322, "optical_permittivity_zz": 4.058, "gap_ev": {"r2scan": 3.485, "hse06": 4.38, "dielectric_dependent_pbe0": 5.108, "dielectric_dependent_pbe0_with_vibrations": 4.979}, "cations": {"Dy": {"anions_around": 6.5, "median_bond_angstrom": 2.331}, "Ta": {"anions_around": 5.56, "median_bond_angstrom": 1.96}}, "largest_force_left_ev_angstrom": 0.029, "structure_from_learned_potential": {"lattice_angstrom": [[11.463, 0.0, 0.0], [0.0, 11.463, 0.0], [0.0, 0.0, 11.463]], "sites_fractional": [["O", 0.4775, 0.5561, 0.5495], ["O", 0.2496, 0.8506, 0.9208], ["O", 0.5245, 0.1317, 0.7865], ["Dy", 0.1199, 0.3871, 0.0614], ["Dy", 0.1743, 0.8816, 0.4158], ["O", 0.4395, 0.4738, 0.7655], ["Ta", 0.8514, 0.2574, 0.2058], ["Ta", 0.091, 0.9124, 0.8856], ["O", 0.201, 0.6438, 0.8293], ["O", 0.241, 0.0239, 0.308], ["Ta", 0.4859, 0.6034, 0.0446], ["N", 0.7494, 0.7146, 0.4453], ["O", 0.2423, 0.4908, 0.6468], ["Ta", 0.1735, 0.1138, 0.6674], ["O", 0.66, 0.5594, 0.2794], ["O", 0.5575, 0.9037, 0.846], ["O", 0.4522, 0.0934, 0.4611], ["O", 0.1227, 0.4546, 0.4588], ["O", 0.3728, 0.8781, 0.461], ["O", 0.6728, 0.5647, 0.6854], ["Ta", 0.5303, 0.9254, 0.4813], ["Ta", 0.2836, 0.4947, 0.8136], ["O", 0.4511, 0.9772, 0.032], ["O", 0.647, 0.4433, 0.4843], ["O", 0.4697, 0.7361, 0.9461], ["O", 0.2731, 0.268, 0.3819], ["N", 0.633, 0.2714, 0.6041], ["O", 0.2119, 0.372, 0.8786], ["Ta", 0.7741, 0.3126, 0.5048], ["O", 0.5182, 0.3413, 0.3108], ["Ta", 0.262, 0.3854, 0.5184], ["O", 0.3505, 0.4825, 0.397], ["Dy", 0.3803, 0.9866, 0.8468], ["O", 0.035, 0.1781, 0.7441], ["Dy", 0.6856, 0.0426, 0.8462], ["Ta", 0.4444, 0.328, 0.1537], ["Ta", 0.9377, 0.1636, 0.8755], ["O", 0.1886, 0.2578, 0.5909], ["O", 0.7602, 0.2651, 0.3407], ["Ta", 0.659, 0.7256, 0.2944], ["O", 0.8413, 0.3723, 0.652], ["N", 0.44, 0.5115, 0.1883], ["Ta", 0.7127, 0.7155, 0.6065], ["Ta", 0.5329, 0.4941, 0.3707], ["Ta", 0.1935, 0.6928, 0.9952], ["Ta", 0.0068, 0.4723, 0.3408], ["O", 0.9516, 0.6238, 0.3133], ["O", 0.761, 0.8565, 0.6689], ["O", 0.019, 0.511, 0.7533], ["O", 0.4874, 0.6698, 0.3566], ["O", 0.5984, 0.8853, 0.3412], ["O", 0.6259, 0.3709, 0.7974], ["N", 0.9663, 0.015, 0.9455], ["O", 0.8752, 0.1009, 0.1752], ["O", 0.1636, 0.5112, 0.2397], ["O", 0.8607, 0.9237, 0.464], ["Ta", 0.3978, 0.7053, 0.5165], ["Dy", 0.8993, 0.9241, 0.1173], ["O", 0.2891, 0.7005, 0.1357], ["O", 0.4195, 0.3224, 0.5885], ["Ta", 0.5601, 0.865, 0.0103], ["O", 0.3413, 0.5535, 0.9705], ["N", 0.5439, 0.7851, 0.5774], ["O", 0.0116, 0.8701, 0.2833], ["O", 0.6099, 0.5224, 0.9885], ["O", 0.1906, 0.0384, 0.824], ["O", 0.8391, 0.0586, 0.7391], ["O", 0.0966, 0.5713, 0.0253], ["O", 0.9967, 0.2655, 0.9826], ["O", 0.8716, 0.6526, 0.6598], ["O", 0.5727, 0.7361, 0.1358], ["O", 0.1311, 0.0065, 0.5591], ["O", 0.7142, 0.9315, 0.0168], ["O", 0.8151, 0.4689, 0.8958], ["O", 0.8403, 0.1622, 0.5264], ["O", 0.7718, 0.2129, 0.9027], ["O", 0.5381, 0.3112, 0.0223], ["Ta", 0.5077, 0.1657, 0.6255], ["Ta", 0.796, 0.0124, 0.5861], ["O", 0.2756, 0.7277, 0.6155], ["O", 0.0434, 0.8317, 0.7591], ["O", 0.3424, 0.0904, 0.6703], ["N", 0.6264, 0.0321, 0.5825], ["Ta", 0.6887, 0.368, 0.9472], ["O", 0.291, 0.326, 0.1155], ["Ta", 0.9165, 0.7785, 0.3811], ["Ta", 0.3485, 0.136, 0.3365], ["O", 0.0596, 0.8023, 0.0168], ["Dy", 0.0887, 0.6709, 0.6635], ["N", 0.987, 0.3523, 0.2253], ["O", 0.7586, 0.337, 0.1001], ["O", 0.8867, 0.4268, 0.4414], ["O", 0.2636, 0.7013, 0.3863], ["Ta", 0.2979, 0.5918, 0.2666], ["O", 0.4337, 0.1626, 0.2019], ["O", 0.7969, 0.7913, 0.2299], ["Ta", 0.8626, 0.5045, 0.7411], ["Ta", 0.5599, 0.4332, 0.6543], ["O", 0.0359, 0.7579, 0.4919]]}, "structure_after_r2scan": {"lattice_angstrom": [[11.238, 0.223, 0.095], [0.223, 11.515, -0.136], [0.095, -0.136, 11.526]], "sites_fractional": [["O", 0.4807, 0.5613, 0.549], ["O", 0.2494, 0.8497, 0.9232], ["O", 0.5434, 0.1198, 0.7853], ["Dy", 0.118, 0.3892, 0.0612], ["Dy", 0.1659, 0.8903, 0.4184], ["O", 0.4379, 0.4818, 0.7636], ["Ta", 0.865, 0.2548, 0.1916], ["Ta", 0.0912, 0.9084, 0.8766], ["O", 0.1925, 0.6422, 0.8324], ["O", 0.2357, 0.0306, 0.3125], ["Ta", 0.4822, 0.6021, 0.0489], ["N", 0.7502, 0.7198, 0.4471], ["O", 0.2359, 0.4917, 0.6521], ["Ta", 0.1728, 0.1266, 0.6717], ["O", 0.6652, 0.5577, 0.2814], ["O", 0.5531, 0.8983, 0.8501], ["O", 0.4417, 0.0966, 0.4682], ["O", 0.1215, 0.4711, 0.4656], ["O", 0.3623, 0.8839, 0.4713], ["O", 0.6726, 0.5681, 0.6837], ["Ta", 0.5232, 0.9262, 0.4816], ["Ta", 0.2791, 0.4931, 0.8158], ["O", 0.4458, 0.9762, 0.0381], ["O", 0.6498, 0.442, 0.4826], ["O", 0.4729, 0.73, 0.9479], ["O", 0.2727, 0.2798, 0.3767], ["N", 0.6355, 0.2718, 0.5991], ["O", 0.2137, 0.3687, 0.8805], ["Ta", 0.7788, 0.312, 0.4945], ["O", 0.5215, 0.3423, 0.3114], ["Ta", 0.2633, 0.3888, 0.5198], ["O", 0.3488, 0.4924, 0.402], ["Dy", 0.3844, 0.0032, 0.8565], ["O", 0.0382, 0.1983, 0.757], ["Dy", 0.7057, 0.0102, 0.8404], ["Ta", 0.4452, 0.324, 0.1565], ["Ta", 0.9349, 0.1644, 0.8815], ["O", 0.1849, 0.2626, 0.5837], ["O", 0.7727, 0.2689, 0.3295], ["Ta", 0.659, 0.7231, 0.2949], ["O", 0.8422, 0.3703, 0.6444], ["N", 0.4393, 0.509, 0.1916], ["Ta", 0.7129, 0.7217, 0.6094], ["Ta", 0.5345, 0.495, 0.3704], ["Ta", 0.1918, 0.6938, 0.9968], ["Ta", 0.0108, 0.4715, 0.3419], ["O", 0.9466, 0.6182, 0.3065], ["O", 0.7539, 0.865, 0.6756], ["O", 0.016, 0.5057, 0.7521], ["O", 0.4862, 0.671, 0.3569], ["O", 0.5881, 0.8829, 0.3388], ["O", 0.6243, 0.3717, 0.7945], ["N", 0.9564, 0.0114, 0.9364], ["O", 0.8856, 0.0948, 0.1724], ["O", 0.1644, 0.5132, 0.2404], ["O", 0.8712, 0.9207, 0.4654], ["Ta", 0.3942, 0.7085, 0.5174], ["Dy", 0.9006, 0.9162, 0.115], ["O", 0.2899, 0.7001, 0.1369], ["O", 0.4194, 0.3315, 0.5885], ["Ta", 0.5566, 0.8593, 0.0123], ["O", 0.3383, 0.5545, 0.9711], ["N", 0.5405, 0.7897, 0.5781], ["O", 0.0144, 0.8628, 0.2801], ["O", 0.6086, 0.5157, 0.9923], ["O", 0.188, 0.0333, 0.8185], ["O", 0.8511, 0.0645, 0.7261], ["O", 0.0947, 0.5768, 0.0325], ["O", 0.9861, 0.256, 0.0042], ["O", 0.8705, 0.6522, 0.6618], ["O", 0.5701, 0.7332, 0.1385], ["O", 0.1316, 0.0169, 0.5661], ["O", 0.7167, 0.9148, 0.014], ["O", 0.816, 0.4555, 0.8912], ["O", 0.8479, 0.1596, 0.512], ["O", 0.7647, 0.2008, 0.9005], ["O", 0.5371, 0.3046, 0.0215], ["Ta", 0.5157, 0.1645, 0.6293], ["Ta", 0.8018, 0.0194, 0.5782], ["O", 0.2705, 0.7228, 0.6192], ["O", 0.0438, 0.8266, 0.7521], ["O", 0.3452, 0.114, 0.6865], ["N", 0.627, 0.0328, 0.5714], ["Ta", 0.6868, 0.3603, 0.9442], ["O", 0.2906, 0.3228, 0.1152], ["Ta", 0.9187, 0.7726, 0.3772], ["Ta", 0.3449, 0.139, 0.3394], ["O", 0.0528, 0.807, 0.0127], ["Dy", 0.0853, 0.6598, 0.6578], ["N", 0.9989, 0.3481, 0.2277], ["O", 0.7615, 0.3359, 0.0949], ["O", 0.8881, 0.4279, 0.4405], ["O", 0.2623, 0.7116, 0.3871], ["Ta", 0.2963, 0.5958, 0.2688], ["O", 0.4384, 0.1617, 0.2082], ["O", 0.7954, 0.7901, 0.23], ["Ta", 0.8573, 0.5006, 0.7377], ["Ta", 0.5618, 0.4356, 0.6521], ["O", 0.0371, 0.7504, 0.4873]]}, "run_times": ["r²SCAN and HSE06 on the channel's crystal in our DFT code (8 atoms): 8 s on 16 vCPUs (Intel Xeon).", "melt, quench and vibrations of the glass with PET-MAD, 6 runs (99 atoms): 1,376 to 2,006 s each on 4 vCPUs (AMD EPYC).", "r²SCAN relaxation of the glass in our DFT code, 6 runs (99 atoms): 185 to 943 s each on 16 vCPUs (Intel Xeon).", "levels of the glass in our DFT code, once with HSE06 and twice with dielectric-dependent PBE0, 6 runs (99 atoms): 320 to 649 s each on 16 vCPUs (Intel Xeon).", "melt and quench of the insulator on the channel with PET-MAD, 10 runs (275 atoms): 1,006 to 1,798 s each on 16 vCPUs (AMD EPYC).", "r²SCAN relaxation of the stack in our DFT code, 10 runs (371 atoms): 267 to 948 s each on 16 vCPUs (AMD EPYC, Intel Xeon)."]}